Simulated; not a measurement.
{"series": "A molecule breaks one of a surface atom's bonds (the etchant: HF; the proton's relay: H₂O; the surface: β-Si₃N₄(0001) with 6.0 NH₂ and 6.0 NH per nm²; the site: 1; the atom's end groups: F; the atom's bonds to the solid: 3; the kind of bond: one to the solid)", "what_changes": "the bond", "about": "These values are gathered from the members' own records, and the series may have further members that aren't given here. A pair of members is compared in the methods that have both. The methods disagree on it if two put it in opposite orders, each by more than any stated margin, and it's otherwise too close to tell if one is within that margin. Signs are counted likewise. A percentage is null where the mean size is within the margin. Agreement between methods doesn't show that they're right.", "quantities": [{"quantity": "the adsorption energy, in eV", "methods_and_checks": ["Plane-wave PAW DFT on slabs in the DFT code, with no zero-point terms. A learned potential proposed the structures, r²SCAN+rVV10 converged them, and any other method is a single point on those. Where 17 saddles from the same search were set against experiments, mostly for small molecules on silicon and metals, r²SCAN+rVV10's energy from the gas was off by 0.38 eV on average (70% of their mean size), and too low in 16. Against seven measured activation energies of eliminations from silanes, halodisilanes and germanes in the gas, r²SCAN+rVV10 with zero-point terms was off by 0.18 eV on average (8%), and missed our mark on the changes between like reactions (0.28 eV off, or about 100% of their mean size). On those molecules ωB97M-V (7%) and CCSD(T) (5%) met our marks. The highest step of one atom's removal didn't predict the measured activation energies of eight whole etches of Si and SiO₂, and missed our mark. Three of those, all by halogens or their atoms, had a stage for which no path to a stable product was found, and the other five were off by 0.8 eV on average (about 80%). RPBE has no dispersion term, so can put a state that dispersion binds, as it does a large adsorbed molecule, far too high. The methods' agreement is therefore also counted without it. A value “on a cluster” is a hybrid's on the slab, corrected to the named method on a cluster that is cut from it, and so isn't independent of that hybrid's."], "members": [{"member": "to *N (a back bond)", "note": "Its own record lists a doubt. Its path starts with one bond already parted, for which no saddle was located.", "r²SCAN+rVV10": -1.44, "CCSD(T) on a cluster": -1.18, "HSE06-D3(BJ)": -1.31, "rev-vdW-DF2": -1.29, "RPBE": -0.6, "ωB97M-V": -1.23}, {"member": "to *NH (a back bond)", "note": "Its own record lists a doubt. The bond may stay as a dative one, so this is an addition across it.", "r²SCAN+rVV10": -1.44, "CCSD(T) on a cluster": -1.2, "HSE06-D3(BJ)": -1.31, "rev-vdW-DF2": -1.29, "RPBE": -0.6, "ωB97M-V": -1.23}], "agreement": {"margin": 0.03, "all methods but CCSD(T) on a cluster and RPBE": {"on_each_member's_sign": {"agree": 2, "disagree": 0}, "on_each_pair's_order": {"agree": 0, "disagree": 0, "too_close_to_tell": 1}}, "all methods": {"on_each_member's_sign": {"agree": 2, "disagree": 0}, "on_each_pair's_order": {"agree": 0, "disagree": 0, "too_close_to_tell": 1}}, "HSE06-D3(BJ) against r²SCAN+rVV10": {"on_each_member's_sign": {"agree": 2, "disagree": 0}, "on_each_pair's_order": {"agree": 0, "disagree": 0, "too_close_to_tell": 1}, "mean_difference": 0.13, "mean_absolute_difference_as_percent_of_the_mean_size": 9.0, "mean_absolute_difference_in_changes_between_members_as_percent_of_their_mean_size": null}, "rev-vdW-DF2 against r²SCAN+rVV10": {"on_each_member's_sign": {"agree": 2, "disagree": 0}, "on_each_pair's_order": {"agree": 0, "disagree": 0, "too_close_to_tell": 1}, "mean_difference": 0.15, "mean_absolute_difference_as_percent_of_the_mean_size": 10.4, "mean_absolute_difference_in_changes_between_members_as_percent_of_their_mean_size": null}, "ωB97M-V against r²SCAN+rVV10": {"on_each_member's_sign": {"agree": 2, "disagree": 0}, "on_each_pair's_order": {"agree": 0, "disagree": 0, "too_close_to_tell": 1}, "mean_difference": 0.21, "mean_absolute_difference_as_percent_of_the_mean_size": 14.6, "mean_absolute_difference_in_changes_between_members_as_percent_of_their_mean_size": null}, "CCSD(T) on a cluster against r²SCAN+rVV10": {"on_each_member's_sign": {"agree": 2, "disagree": 0}, "on_each_pair's_order": {"agree": 0, "disagree": 0, "too_close_to_tell": 1}, "mean_difference": 0.25, "mean_absolute_difference_as_percent_of_the_mean_size": 17.4, "mean_absolute_difference_in_changes_between_members_as_percent_of_their_mean_size": null}, "RPBE against r²SCAN+rVV10": {"on_each_member's_sign": {"agree": 2, "disagree": 0}, "on_each_pair's_order": {"agree": 0, "disagree": 0, "too_close_to_tell": 1}, "mean_difference": 0.84, "mean_absolute_difference_as_percent_of_the_mean_size": 58.3, "mean_absolute_difference_in_changes_between_members_as_percent_of_their_mean_size": null}}}, {"quantity": "the reaction energy, in eV", "methods_and_checks": ["Plane-wave PAW DFT on slabs in the DFT code, with no zero-point terms. A learned potential proposed the structures, r²SCAN+rVV10 converged them, and any other method is a single point on those. Where 17 saddles from the same search were set against experiments, mostly for small molecules on silicon and metals, r²SCAN+rVV10's energy from the gas was off by 0.38 eV on average (70% of their mean size), and too low in 16. Against seven measured activation energies of eliminations from silanes, halodisilanes and germanes in the gas, r²SCAN+rVV10 with zero-point terms was off by 0.18 eV on average (8%), and missed our mark on the changes between like reactions (0.28 eV off, or about 100% of their mean size). On those molecules ωB97M-V (7%) and CCSD(T) (5%) met our marks. The highest step of one atom's removal didn't predict the measured activation energies of eight whole etches of Si and SiO₂, and missed our mark. Three of those, all by halogens or their atoms, had a stage for which no path to a stable product was found, and the other five were off by 0.8 eV on average (about 80%). RPBE has no dispersion term, so can put a state that dispersion binds, as it does a large adsorbed molecule, far too high. The methods' agreement is therefore also counted without it. A value “on a cluster” is a hybrid's on the slab, corrected to the named method on a cluster that is cut from it, and so isn't independent of that hybrid's."], "members": [{"member": "to *N (a back bond)", "note": "Its own record lists a doubt. It's to the lowest product found, which is at another bond or site than the path. The path's own is +0.02 eV in r²SCAN+rVV10.", "r²SCAN+rVV10": -0.34, "CCSD(T) on a cluster": -0.2, "HSE06-D3(BJ)": -0.13, "rev-vdW-DF2": -0.18, "RPBE": 0.13, "ωB97M-V": -0.24}, {"member": "to *NH (a back bond)", "note": "Its own record lists a doubt. The bond may stay as a dative one, so this is an addition across it.", "r²SCAN+rVV10": 0.07, "CCSD(T) on a cluster": 0.28, "HSE06-D3(BJ)": 0.22, "rev-vdW-DF2": 0.18, "RPBE": 0.68, "ωB97M-V": 0.22}], "agreement": {"margin": 0.03, "all methods but CCSD(T) on a cluster and RPBE": {"on_each_member's_sign": {"agree": 2, "disagree": 0}, "on_each_pair's_order": {"agree": 1, "disagree": 0}}, "all methods": {"on_each_member's_sign": {"agree": 1, "disagree": 1}, "on_each_pair's_order": {"agree": 1, "disagree": 0}}, "HSE06-D3(BJ) against r²SCAN+rVV10": {"on_each_member's_sign": {"agree": 2, "disagree": 0}, "on_each_pair's_order": {"agree": 1, "disagree": 0}, "mean_difference": 0.18, "mean_absolute_difference_as_percent_of_the_mean_size": 87.8, "mean_absolute_difference_in_changes_between_members_as_percent_of_their_mean_size": 14.6}, "rev-vdW-DF2 against r²SCAN+rVV10": {"on_each_member's_sign": {"agree": 2, "disagree": 0}, "on_each_pair's_order": {"agree": 1, "disagree": 0}, "mean_difference": 0.135, "mean_absolute_difference_as_percent_of_the_mean_size": 65.9, "mean_absolute_difference_in_changes_between_members_as_percent_of_their_mean_size": 12.2}, "ωB97M-V against r²SCAN+rVV10": {"on_each_member's_sign": {"agree": 2, "disagree": 0}, "on_each_pair's_order": {"agree": 1, "disagree": 0}, "mean_difference": 0.125, "mean_absolute_difference_as_percent_of_the_mean_size": 61.0, "mean_absolute_difference_in_changes_between_members_as_percent_of_their_mean_size": 12.2}, "CCSD(T) on a cluster against r²SCAN+rVV10": {"on_each_member's_sign": {"agree": 2, "disagree": 0}, "on_each_pair's_order": {"agree": 1, "disagree": 0}, "mean_difference": 0.175, "mean_absolute_difference_as_percent_of_the_mean_size": 85.4, "mean_absolute_difference_in_changes_between_members_as_percent_of_their_mean_size": 17.1}, "RPBE against r²SCAN+rVV10": {"on_each_member's_sign": {"agree": 1, "disagree": 1}, "on_each_pair's_order": {"agree": 1, "disagree": 0}, "mean_difference": 0.54, "mean_absolute_difference_as_percent_of_the_mean_size": 263.4, "mean_absolute_difference_in_changes_between_members_as_percent_of_their_mean_size": 34.1}}}]}